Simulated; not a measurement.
{"formula": "Er2Ru2O7", "space_group": "Fd-3m", "property": "Mössbauer parameters", "of": {"nucleus": "99Ru"}, "method": {"name": "r²SCAN", "program": "our DFT code", "known_error": "In our tests its isomer shifts missed 11 measured ones by 0.06 mm/s on average, of a range of 1.9."}, "notes": ["The parameters are for atoms at rest. Velocities are for the γ ray of 89.4 keV. The coupling is eQVzz, for the excited level's tabulated quadrupole moment Q of +231 mb (Stone, IAEA, INDC(NDS)-0833, 2021).", "The hyperfine field rests on the calculated magnetic order, leaves out its orbital and dipolar parts, which can be as large, and isn't given as a value. In our tests on two oxides, with parallel spins, it was 0.9 and 2.9 times the measured one.", "The isomer shift is against Ru metal, from the density at the nucleus by a straight line that is fitted to the measured shifts of 11 sites. Four of those are complex ions, which we calculated in salts of our own choice. We haven't compared this nucleus's calculated couplings with measured ones. Any hyperfine field from the 4f moments of Er is left out.", "The gradients are those of the magnetic state, whose order, uneven filling of the orbitals or slight distortion can give a site a gradient or an asymmetry that the structure's symmetry forbids.", "The gradient at Ru depends on how its open d shell is filled, which spin–orbit coupling, left out here, can change. In our tests on four salts of Fe with nearly degenerate d orbitals, the splittings were mostly 1.6 to 3 times too large.", "The remaining notes are on the crystal's structure and ground state.", "Er is calculated as trivalent, with its 4f electrons held in the core, so their moment and levels are left out. Its PAW file is pslibrary's, regenerated with an added f projector that was set by agreement with VASP.", "r²SCAN can choose the wrong magnetic order, or give one to a crystal that really has none."], "caution": "The crystal's structure or ground state is in some doubt; see the notes after the results.", "structure": {"origin_choice": 2, "cell": {"a": 10.08}, "sites": [["Er", "16c", 0, 0, 0], ["Ru", "16d", 0.5, 0.5, 0.5], ["O", "8a", 0.125, 0.125, 0.125], ["O", "48f", 0.4118, 0.125, 0.125]], "relaxed_in": "r²SCAN", "starting_structure": "a measured one from the Crystallography Open Database"}, "values": {"sites": {"Ru": {"isomer_shift_mm_per_s": -0.24, "quadrupole_coupling_mm_per_s": -1.17, "Vzz_1e21_V_per_m2": -15.1, "asymmetry": 0.05, "Vzz_axis": "along ⟨111⟩", "contact_hyperfine_field_T": null}}}, "ground_state": {"method": "r²SCAN", "program": "our DFT code", "energy_above_hull_meV_per_atom": 0, "magnetic_order_without_4f_moments": "antiferromagnetic", "kind_of_order_is_decided_in_this_method": false}, "notes_on_the_results": {"notes": ["At Ru the calculation gives a contact hyperfine field of size 40.2 T.", "By Löwdin's projections, Ru's d orbitals hold 6.16 electrons, and dxy + dx²−y² − (dxz + dyz)/2 − dz² is −0.71, with z along the axis of Vzz. These counts move charge from anions to cations, so they compare only between sites with like neighbours, and to about 0.03 electron. A positive imbalance makes Vzz more positive, but uneven p orbitals, which aren't counted, often outweigh it.", "The remaining notes are on the crystal's structure and ground state.", "The magnetic order is undecided, since the states that were compared may fill their orbitals differently.", "In its magnetic order, a distortion shifts atoms by up to 0.02 Å, which is averaged out in the structure that is given.", "Without a U, the gap in r²SCAN of a compound with moments on an open d shell can be several times too narrow.", "The ground state leaves out spin–orbit coupling, which is strong on Ru, and can change or remove the moments, and with them the order and any gap."]}, "run_times": {"this_property": ["Our DFT code, r²SCAN single point with electric field gradients (44 atoms, 72 k-points, spin-polarised): 79 s on 16 vCPUs (AMD EPYC).", "Our DFT code, r²SCAN single point (44 atoms, 72 k-points, spin-polarised): 1.9 min on 16 vCPUs (AMD EPYC).", "Together these used 51 vCPU-minutes."]}}